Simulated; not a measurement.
{"formula": "Lu2PoS2", "space_group": "Immm", "property": "orbital make-up of the electronic states", "method": {"name": "r²SCAN+rVV10, with Löwdin's projections of the states", "program": "our DFT code", "known_error": "In our tests on 61 crystals, our DFT code and VASP agreed within 0.05 eV on a centre and 1 point on a share nine times in ten, but another choice of orbitals often changes a share by 10 to 60% of itself, and typically moves a centre by 0.1 eV, or by 0.3 for an early metal's d and 0.7 for a metal's p."}, "notes": ["Our DFT code projects the states on free atoms' orbitals, made orthogonal by Löwdin's method, and our own script averages over energy, so counts and shares are approximate.", "A shell's centre is the mean energy of the middle 80% of its filled states, over all its element's atoms, and its marks are the means around their 10% and 90% points. Its count includes its share of the bonds, so a formally empty shell has one too.", "Energies are from the valence-band top, and states are counted down to −12 eV, or −17 for Lu 5d, Po 6p and S 3p. A shell may have gaps between its marks, so its centre is a mean and needn't be a level. Weight in a distant band can pull a mark far out, and the centre too.", "The shares of the highest filled and the lowest empty state are means over any states that are degenerate with them. Those within 0.3 eV can differ, since a flatter band nearby can outweigh that state.", "The rest of the states lies in shells that aren't named, such as most elements' outer s, or in no orbital, as between the atoms. Most metals' empty p shells aren't projected on, so their neighbours' counts and shares take in part of that weight.", "The d shell of Lu is wide enough to take in part of the neighbours' states, so its weight in the filled states can be too high.", "r²SCAN puts Lu's filled 4f levels too high, so their centre is too shallow.", "These states are calculated without spin–orbit coupling, which would split Lu 4f and Po 6p.", "The remaining notes are on the crystal's structure and ground state.", "Nearly all the compounds of Po from which the hull is built are copies of like elements' compounds, so a missing competing phase is likelier than usual.", "Without spin–orbit coupling, the gap in r²SCAN+rVV10 of a compound of Pb, Bi or Po can be far wider than the real one, as it is in PbTe and Bi₂Te₃.", "With spin–orbit coupling a gap in r²SCAN+rVV10 is usually too narrow, so it needn't be nearer the real one than the gap without."], "values": {"filled_shells": {"Lu 5d": {"electrons_per_atom": 1.9, "centre_eV": null, "lower_mark_eV": null, "upper_mark_eV": -1.1}, "Lu 4f": {"electrons_per_atom": 14.0, "centre_eV": -4.85, "lower_mark_eV": -4.9, "upper_mark_eV": -4.8}, "Po 6p": {"electrons_per_atom": 4.6, "centre_eV": -1.53, "lower_mark_eV": -3.4, "upper_mark_eV": -0.5}, "S 3p": {"electrons_per_atom": 4.7, "centre_eV": -3.16, "lower_mark_eV": -4.7, "upper_mark_eV": -1.7}}, "shares_within_0.3_eV_of_the_valence_band_top_percent": {"Po 6p": 73, "Lu 5d": 14, "S 3p": 11, "Lu 4f": 1, "the rest": 1}, "shares_within_0.3_eV_of_the_conduction_band_bottom_percent": {"Lu 5d": 82, "S 3p": 8, "Po 6p": 2, "the rest": 7}, "shares_of_the_highest_filled_state_percent": {"Po 6p": 67, "S 3p": 23, "Lu 5d": 7, "Lu 4f": 1, "the rest": 1}, "shares_of_the_lowest_empty_state_percent": {"Lu 5d": 86, "S 3p": 9, "the rest": 5}}, "structure": {"cell": {"a": 4.111, "b": 5.235, "c": 13.282}, "sites": [["Lu", "4i", 0, 0, 0.1706], ["Po", "2b", 0, 0.5, 0.5], ["S", "4j", 0.5, 0, 0.2988]], "relaxed_in": "r²SCAN+rVV10", "starting_structure": "a guess, made by putting other elements into another crystal's structure, with its cell estimated from like compounds, by learned potentials and a fit to DFT's volumes"}, "ground_state": {"method": "r²SCAN+rVV10", "program": "our DFT code", "energy_above_hull_meV_per_atom": 21, "magnetic_order": "none"}, "notes_on_the_results": {"notes": ["Part of Lu 5d lies far down, among the s bands, which pull its lower mark down to −12.6 eV, and can pull its centre too, which comes out at −4.06 eV, so neither is given as a value."]}, "run_times": {"this_property": ["Our DFT code, r²SCAN+rVV10 single point with density of states (5 atoms, 7×7×7 k-mesh, 14×14×14 k-mesh for the density of states): 83 s on 16 vCPUs (Intel Xeon)."]}}